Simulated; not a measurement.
{"formula": "SrCa2RhO5", "space_group": "Immm", "property": "a calculation that gave no result", "of": {"calculation": "the electrons' response", "settings": {"functional": "hse06"}}, "method": {"name": "the electrons' response in HSE06, for the crystal as relaxed in r²SCAN", "program": "dft"}, "notes": ["The remaining notes are on the crystal's structure and ground state.", "r²SCAN can choose the wrong magnetic order, or give one to a crystal that really has none."], "caution": "The crystal's structure or ground state is in some doubt; see the notes after the results.", "structure": {"cell": {"a": 3.717, "b": 5.712, "c": 11.269}, "sites": [["Sr", "2a", 0, 0, 0], ["Ca", "4j", 0.5, 0, 0.2865], ["Rh", "2c", 0.5, 0.5, 0], ["O", "2d", 0.5, 0, 0.5], ["O", "8l", 0, 0.2428, 0.3678]], "relaxed_in": "r²SCAN", "starting_structure": "a calculated one from the Alexandria database"}, "ground_state": {"method": "r²SCAN", "program": "dft", "energy_above_hull_meV_per_atom": 39, "magnetic_order": "antiferromagnetic"}, "notes_on_the_results": {"notes": ["The electrons, or their response, did not reach self-consistency.", "The remaining notes are on the crystal's structure and ground state.", "In its magnetic order, a distortion shifts atoms by up to 0.03 Å, which is averaged out in the structure that is given.", "Without a U, the gap in r²SCAN of a compound with moments on an open d shell can be several times too narrow.", "The ground state leaves out spin–orbit coupling, which is strong on Rh, and can change or remove the moments, and with them the order and any gap."]}, "run_times": {"this_calculation": ["HSE06 single point (36 atoms, 24 k-points, spin-polarised): 2.8 min on 16 vCPUs (Intel Xeon).", "HSE06 DFPT permittivity and Born charges with their ground state, stopped by an error, 2 runs (36 atoms, 24 k-points, spin-polarised): 37 to 41 min each on 32 vCPUs (Intel Xeon).", "Together these used 42 vCPU-hours."]}}